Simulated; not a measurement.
{"formula": "CrMn4Co10Ga5", "space_group": "R-3m", "property": "Bader charges", "method": {"name": "r²SCAN, with Bader's analysis of the density", "program": "our DFT code", "known_error": "In our tests on over 100 crystals, our DFT code's and VASP's mean charges of an element differed by 0.01 e in the median, and by about 0.3 e at most, in perchlorates, where our DFT code's match a calculation with all the electrons."}, "notes": ["Sites are numbered by element in the order of the structure's list, and are given only where an element's atoms differ by 0.05 e or more.", "A Bader charge is not an oxidation state: in a salt it's usually smaller, and in an alloy it also counts how the atoms share the space.", "Our own script averages the atoms' charges, and gives any maximum of the density on a bond between two like atoms of a non-metal or metalloid to those atoms.", "Electrons between the atoms, as in an electride, count as an atom's unless the density has a maximum there.", "The remaining notes are on the crystal's structure and ground state.", "r²SCAN puts the magnetic metals Cr, Fe and Co too low in energy beside many of their compounds, so one that has been made can seem unstable, most of all where that element is among its competing phases.", "r²SCAN can give a metal moments that are too large, or that the real one lacks, and can choose the wrong order."], "caution": "The crystal's structure or ground state is in some doubt; see the notes after the results.", "structure": {"cell": {"a": 4.022, "c": 49.328}, "sites": [["Cr", "3a", 0, 0, 0], ["Mn", "6c", 0, 0, 0.2013], ["Mn", "6c", 0, 0, 0.3998], ["Co", "6c", 0, 0, 0.0495], ["Co", "6c", 0, 0, 0.1509], ["Co", "6c", 0, 0, 0.2502], ["Co", "6c", 0, 0, 0.3497], ["Co", "6c", 0, 0, 0.4502], ["Ga", "3b", 0, 0, 0.5], ["Ga", "6c", 0, 0, 0.0997], ["Ga", "6c", 0, 0, 0.3002]], "relaxed_in": "r²SCAN", "starting_structure": "a calculated one from the Materials Project"}, "values": {"mean_charges_e": {"Cr": 0.74, "Mn": 0.53, "Co": -0.38, "Ga": 0.19}, "charges_of_unlike_sites_e": {"Co1": -0.4, "Co2": -0.35, "Co3": -0.38, "Co4": -0.43, "Co5": -0.36}, "mean_basin_volumes_Å3": {"Cr": 9.9, "Mn": 10.3, "Co": 12.1, "Ga": 11.7}}, "ground_state": {"method": "r²SCAN", "program": "our DFT code", "energy_above_hull_meV_per_atom": 16, "magnetic_order": "antiferromagnetic", "kind_of_order_is_decided_in_this_method": false}, "notes_on_the_results": {"notes": ["The remaining notes are on the crystal's structure and ground state.", "The magnetic order is undecided, since the lowest states are too close to rank with confidence."]}, "run_times": {"this_property": ["Our DFT code, r²SCAN single point with Bader charges (40 atoms, 625 k-points, spin-polarised): 10 min on 16 vCPUs (AMD EPYC)."]}}